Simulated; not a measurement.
{"formula": "TiV3O8", "space_group": "Cm", "property": "surface energy and work function", "of": {"face": "(0 1 0)", "termination": "TiV3O8, with TiV3O8 at 1.85 Å beneath it as cut"}, "method": {"name": "r²SCAN on a slab", "program": "dft", "known_error": "In our r²SCAN tests on four faces of Fe and Ni, work functions were 0.25 to 1.0 eV too low, and Fe's mean surface energy matched measurement; other magnets' are untested."}, "notes": ["The slab was started in the crystal's magnetic order, and no other was tried at the face.", "The surface stress is rough: in our test on one face of a metal, it went from 0.8 to 1.9 N/m with the mesh and the thickness.", "The moments are sizes, for each element's outermost atoms, however deep those lie. Each is within a sphere whose radius is about 0.4 of its atom's shortest bond, so a change in that bond at the face changes the value by that alone.", "The cut breaks 8.1 V–O (1.88 to 1.93 Å) and 2.7 Ti–O (1.93 Å) bonds per nm², for the two new faces together.", "In r²SCAN+U (U = 1.4 eV on Ti and 1 eV on V) the crystal has a gap of 0.39 eV. Here it's relaxed and cut without the U, which our slabs keep only for closed shells, or for magnets with a clear gap. The slab's d or f electrons may still have settled in other orbitals than the crystal's, which isn't checked directly.", "The slab's atoms weren't shaken in DFT, so any distortion that orders the orbitals at the face may have been missed. In our tests with a U on six faces whose ions have a choice of orbitals, shaking lowered two surface energies, by 12 and 23%.", "The slab is bare and stoichiometric. A learned potential (PET-OMat) chose its cut and starting positions, from which r²SCAN relaxed it. A reconstruction may have been missed, and no other thickness was tried.", "The remaining notes are on the crystal's structure and ground state.", "Without a U, r²SCAN can turn an insulating oxide or halide with moments into a metal.", "r²SCAN can give a metal moments that are too large, or that the real one lacks, and can choose the wrong order."], "values": {"surface_energy_J_per_m2": 0.79, "work_function_eV": 4.88, "tensile_surface_stress_averaged_over_directions_N_per_m": 1.2, "outer_atoms_move_out_from_slab_middle_A": {"Ti": -0.06, "V": {"least": -0.22, "greatest": -0.12}, "O": {"least": 0.0, "greatest": 0.31}}, "moment_within_spheres_of_topmost_atoms_μB": {"V": {"least": 0.23, "greatest": 1.16}}, "their_moment_within_spheres_in_the_crystal_μB": {"V": 0.79}}, "structure": {"cell": {"a": 12.008, "b": 3.696, "c": 6.444, "beta": 106.82}, "sites": [["Ti", "2a", 0, 0, 0], ["V", "2a", 0.0946, 0, 0.5764], ["V", "2a", 0.2953, 0, 0.9794], ["V", "2a", 0.3919, 0, 0.5575], ["O", "2a", 0.0602, 0, 0.2849], ["O", "2a", 0.1365, 0, 0.9138], ["O", "2a", 0.2492, 0, 0.6463], ["O", "2a", 0.334, 0, 0.2908], ["O", "2a", 0.4584, 0, 0.9361], ["O", "2a", 0.5581, 0, 0.5779], ["O", "2a", 0.8262, 0, 0.984], ["O", "2a", 0.9328, 0, 0.6296]], "relaxed_in": "r²SCAN", "starting_structure": "a calculated one from the Alexandria database", "slab": {"atoms": 144, "thickness_A": 11.1, "surface_cell": {"a": 12.01, "b": 12.89, "gamma": 73.2}}}, "ground_state": {"method": "r²SCAN", "program": "dft", "energy_above_hull_meV_per_atom": 19, "magnetic_order": "ferromagnetic"}, "notes_on_the_results": {"notes": ["The remaining notes are on the crystal's structure and ground state.", "The crystal's relaxation began in space group Cc with 24 atoms in the primitive cell, and ended within 0.03 Å of the higher symmetry of space group Cm."]}, "run_times": {"this_property": ["The learned potential PET-OMat, first guess at the structure, which DFT may not use (24 atoms): 15 s on 4 vCPUs (AMD EPYC).", "The learned potential PET-OMat, screening and relaxations of candidate slabs, 5 runs: from 11 s (at most 96 atoms) to 7.5 min (at most 96 atoms, 11 faces) on 16 vCPUs (AMD EPYC), summing to 18 min.", "r²SCAN relaxation in a fixed cell, 3 runs (spin-polarised, cell with vacuum): from 69 s (24 atoms, 60 k-points, 7 steps) to 16 min (144 atoms, 9 k-points, 20 steps) on 16 vCPUs (AMD EPYC), summing to 20 min.", "r²SCAN single point, 5 runs (spin-polarised): from 94 s (24 atoms, 135 k-points, cell with vacuum) to 4.5 min (24 atoms, 900 k-points) on 16 vCPUs (AMD EPYC), summing to 12 min.", "r²SCAN single point (144 atoms, 25 k-points, spin-polarised, cell with vacuum): 4.9 min on 32 vCPUs (AMD EPYC).", "Together these used 16 vCPU-hours.", "These runs were for 3 cuts of its faces together."]}}